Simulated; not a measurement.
{"formula": "Co2CrS4", "space_group": "Imma", "property": "magnetic ordering temperature, exchange couplings and magnons", "method": {"name": "r²SCAN linear response, with a classical Monte Carlo", "program": "The DFT code and UppASD 6.0.2"}, "notes": ["These values belong to the calculated collinear order, which may well not be the real one, and another order would have others.", "The spins are turned slightly, with all the electrons free to relax, and the energy is mapped on E = −Σ J e·e over pairs of unit vectors, so a positive J favours parallel spins.", "The model leaves out anisotropy, which can hold a collinear order against a small gain.", "The Curie–Weiss temperature is much rougher than an ordering temperature, and can have the wrong sign where couplings compete.", "A coupling's neighbours are the number of such pairs that an atom of its first site has, on average.", "With the same couplings, quantum spins S would have mean-field and Curie–Weiss temperatures (S + 1)/S times as large as these classical ones.", "An element's sites are numbered as they come in the structure.", "The remaining notes are on the crystal's structure and ground state.", "r²SCAN's large moments can open a gap in a chalcogenide or pnictide of Fe, Co or Ni that is really a metal, as FeSe is, though a real gap may also be over twice as wide.", "r²SCAN can choose the wrong magnetic order, or give one to a crystal that really has none."], "caution": "Some of these results are doubtful; see the notes after them.", "structure": {"cell": {"a": 6.831, "b": 6.86, "c": 9.707}, "sites": [["Co", "4a", 0, 0, 0], ["Co", "4e", 0, 0.25, 0.6251], ["Cr", "4c", 0.25, 0.25, 0.25], ["S", "8h", 0, 0.0123, 0.2355], ["S", "8i", 0.2231, 0.25, 1.0045]], "relaxed_in": "r²SCAN", "starting_structure": "a calculated one from the Alexandria database"}, "values": {"neel_temperature_K": null, "mean_field_temperature_K": null, "curie_weiss_temperature_K": -307, "model_keeps_the_order": false, "magnon_bandwidth_meV": null, "mean_spins_with_what_they_induce_μB": {"Co2": 2.76, "Cr": 2.92}, "chief_couplings": [{"pair": "Cr–Cr", "distance_Å": 3.42, "neighbours": 2, "spins": "parallel", "J_meV": 1.9}, {"pair": "Cr–Cr", "distance_Å": 6.86, "neighbours": 4, "spins": "opposed", "J_meV": -1.6}, {"pair": "Cr–Cr", "distance_Å": 6.86, "neighbours": 6, "spins": "67% opposed", "J_meV": -0.6}, {"pair": "Co2–Cr", "distance_Å": 4.02, "neighbours": 4, "spins": "opposed", "J_meV": -7.7}, {"pair": "Co2–Cr", "distance_Å": 4.02, "neighbours": 2, "spins": "parallel", "J_meV": -3.2}, {"pair": "Co2–Cr", "distance_Å": 6.28, "neighbours": 4, "spins": "opposed", "J_meV": -2.7}, {"pair": "Co2–Cr", "distance_Å": 6.28, "neighbours": 2, "spins": "parallel", "J_meV": 1.6}, {"pair": "Co2–Cr", "distance_Å": 6.3, "neighbours": 2, "spins": "parallel", "J_meV": -2.0}, {"pair": "Co2–Co2", "distance_Å": 4.19, "neighbours": 2, "spins": "parallel", "J_meV": -13.6}, {"pair": "Co2–Co2", "distance_Å": 4.2, "neighbours": 2, "spins": "opposed", "J_meV": -12.9}]}, "ground_state": {"method": "r²SCAN", "program": "dft", "energy_above_hull_meV_per_atom": 35, "magnetic_order": "antiferromagnetic"}, "notes_on_the_results": {"notes": ["In this calculation it is an insulator, with a gap of 0.37 eV. That is judged on a k-mesh, between whose points so narrow a gap may close.", "All of one atom's couplings add up to: Co2 +24.8, Cr +41.4 meV. In such a sum each counts as positive where it favours this order. The model fades them out between 7 and 14 Å, and each sum is of the faded ones, though the chief couplings are given whole. Couplings that aren't listed change these sums markedly. In the model, parallel spins lie 57 meV per spin above this order, with the structure held.", "Cooled in UppASD, the model ends in a spiral or canted state, 3.9 meV per spin below this order. That gain is 18.9% of the cooled state's energy. In that state the Co2–Cr pairs at 4.02 Å that are opposed in this order have a mean cosine of −0.69, and the Co2–Co2 pairs at 4.19 Å that are parallel in this order have a mean cosine of −0.06.", "In a classical Monte Carlo (UppASD) the cooled state orders at 87 K, against 175 K in mean field. Since that state isn't the collinear order that was calculated, neither of its temperatures is given as a value. Couplings from small turns may not hold so far from the calculated order, so they suggest only that turning some spins would lower it.", "The response is on a k-mesh of 64 points, with a smearing of 0.05 eV.", "For Cr, Mn, Fe and Ni, r²SCAN's couplings are usually too strong (judging by Alaei et al., arXiv:2504.15764). Classical spins order too low, which partly hides that in the temperature."]}, "run_times": {"this_property": ["r²SCAN single point (28 atoms, 36 k-points, spin-polarised, light settings): 12 s on 16 vCPUs (AMD EPYC).", "r²SCAN single point with exchange couplings (28 atoms, 64 k-points, spin-polarised): 16 min on 16 vCPUs (Intel Xeon).", "UppASD, classical Heisenberg Monte Carlo temperature scan with the model's ground state (8 spins and 776 couplings per cell, supercells of some thousands of spins): 2.7 min on 2 vCPUs (AMD EPYC).", "Together these used 4.4 vCPU-hours."]}}